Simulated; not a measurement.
{"formula": "Pb2B5O9I", "space_group": "Pnn2", "property": "orbital make-up of the electronic states", "method": {"name": "r²SCAN, with Löwdin's projections of the states", "program": "our DFT code", "known_error": "In our tests on 61 crystals, our DFT code and VASP agreed within 0.05 eV on a centre and 1 point on a share nine times in ten, but another choice of orbitals often changes a share by 10 to 60% of itself, and typically moves a centre by 0.1 eV, or by 0.3 for an early metal's d and 0.7 for a metal's p."}, "notes": ["Our DFT code projects the states on free atoms' orbitals, made orthogonal by Löwdin's method, and our own script averages over energy, so counts and shares are approximate.", "A shell's centre is the mean energy of the middle 80% of its filled states, over all its element's atoms, and its marks are the means around their 10% and 90% points. Its count includes its share of the bonds, so a formally empty shell has one too.", "What a shell has below the lowest energy that is counted, as in the 2s bands of N, O and F, is left out, so its count can be short.", "Energies are from the valence-band top, and states are counted down to −12 eV, or −17 for Pb 6s. A shell may have gaps between its marks, so its centre is a mean and needn't be a level. Weight in a distant band can pull a mark far out, and the centre too.", "The shares of the highest filled and the lowest empty state are means over any states that are degenerate with them. Those within 0.3 eV can differ, since a flatter band nearby can outweigh that state.", "The rest of the states lies in shells that aren't named, such as most elements' outer s, or in no orbital, as between the atoms.", "These states are calculated without spin–orbit coupling, which would split I 5p and Pb 6p.", "The remaining notes are on the crystal's structure and ground state.", "The gap in r²SCAN is typically 20 to 30% too narrow, by our tests.", "With spin–orbit coupling a gap in r²SCAN is usually too narrow, so it needn't be nearer the real one than the gap without."], "caution": "The crystal's structure or ground state is in some doubt; see the notes after the results.", "values": {"filled_shells": {"Pb 6s": {"electrons_per_atom": 1.9, "centre_eV": -5.75, "lower_mark_eV": -7.9, "upper_mark_eV": -0.7}, "Pb 6p": {"electrons_per_atom": 1.0, "centre_eV": -3.08, "lower_mark_eV": -7.5, "upper_mark_eV": -1.3}, "B 2p": {"electrons_per_atom": 1.1, "centre_eV": -5.94, "lower_mark_eV": -8.3, "upper_mark_eV": -3.0}, "O 2p": {"electrons_per_atom": 4.9, "centre_eV": -3.76, "lower_mark_eV": -8.0, "upper_mark_eV": -1.2}, "I 5p": {"electrons_per_atom": 5.2, "centre_eV": -1.39, "lower_mark_eV": -3.7, "upper_mark_eV": -0.3}}, "shares_within_0.3_eV_of_the_valence_band_top_percent": {"I 5p": 53, "O 2p": 25, "Pb 6s": 18, "Pb 6p": 2, "the rest": 1}, "shares_within_0.3_eV_of_the_conduction_band_bottom_percent": {"Pb 6p": 80, "O 2p": 5, "I 5p": 5, "B 2p": 1, "the rest": 9}, "shares_of_the_highest_filled_state_percent": {"I 5p": 53, "O 2p": 23, "Pb 6s": 21, "Pb 6p": 2, "the rest": 1}, "shares_of_the_lowest_empty_state_percent": {"Pb 6p": 82, "I 5p": 5, "O 2p": 3, "B 2p": 1, "the rest": 8}}, "structure": {"cell": {"a": 11.602, "b": 11.77, "c": 6.518}, "sites": [["Pb", "4c", 0.0517, 0.238, 0], ["Pb", "4c", 0.2316, 0.4632, 0.3508], ["B", "4c", 0.01, 0.7533, 0.4778], ["B", "4c", 0.1811, 0.7312, 0.703], ["B", "4c", 0.2033, 0.8228, 0.3513], ["B", "4c", 0.2138, 0.2135, 0.536], ["B", "4c", 0.2332, 0.0459, 0.3175], ["O", "4c", 0.0558, 0.7202, 0.6619], ["O", "4c", 0.0795, 0.7944, 0.3252], ["O", "4c", 0.1052, 0.2599, 0.4367], ["O", "4c", 0.1921, 0.7648, 0.9174], ["O", "4c", 0.2143, 0.0873, 0.5102], ["O", "4c", 0.2214, 0.239, 0.7513], ["O", "4c", 0.2249, 0.9352, 0.259], ["O", "4c", 0.2319, 0.8206, 0.5722], ["O", "4c", 0.2387, 0.6213, 0.6618], ["I", "2a", 0, 0, 0.7959], ["I", "2b", 0, 0.5, 0.0599]], "relaxed_in": "r²SCAN", "starting_structure": "a measured one from the Crystallography Open Database"}, "ground_state": {"method": "r²SCAN", "program": "our DFT code", "energy_above_hull_meV_per_atom": 4, "magnetic_order": "none"}, "notes_on_the_results": {"notes": ["The remaining notes are on the crystal's structure and ground state.", "The ground state's band edges weren't searched for again with spin–orbit coupling, so its gap with that may be too wide."]}, "run_times": {"this_property": ["Our DFT code, r²SCAN single point with density of states (68 atoms, 36 k-points, 225-point k-mesh for the density of states): 11 min on 16 vCPUs (Intel Xeon)."]}}